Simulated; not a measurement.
{"what": "The passage of one Ti atom through monolayer 1H-MoS₂ with a 21.8° tilt boundary of pentagons and heptagons, with Mo–Mo bonds.", "series": ["Metals through monolayer 1H-MoS₂ with a 21.8° tilt boundary of pentagons and heptagons, with Mo–Mo bonds (the metal changes)", "Ti through openings in monolayer 1H-MoS₂ (the opening changes)"], "method": "Plane-wave PAW DFT in our DFT code, with a smooth cutoff about 450 eV, Gaussian smearing of 0.01 eV, a dipole correction and a search for lower electronic states at each minimum and top. Structures, and every value that names no other method, are from r²SCAN+rVV10 on Γ alone, at its own lattice constant. The values of HSE06+rVV10, rev-vdW-DF2, RPBE are single points at those structures, and not their own minima or saddles. HSE06's rVV10 has our DFT code's own fitted damping. RPBE has no dispersion. Each value under energies includes the change that r²SCAN+rVV10 gave on a Γ-centred 3×3 k-mesh. The periodic cell is neutral, with one guest, and the sheet free-standing, with no substrate, metal film or field. Energies are static, with no zero-point or thermal terms, and with collinear spin and no spin–orbit coupling.", "search": "The learned potential PET-MAD-S 1.6 proposed the structures: it dropped the atom on up to ten spots of each face (or of one, where they're alike) and put it at 16 random places in the sheet, all within 2.6 Å of the defect's middle, and relaxed 9 ways through, of which 1 had its minima relaxed in DFT. The minima and tops given here were then relaxed in r²SCAN+rVV10, with every atom free and the cell fixed, the tops by a climbing elastic band. The atom was also dropped into the widest channel in r²SCAN+rVV10 itself. The path is the lowest over all those hops, which may be joined through copies by symmetry. Hops that looked far lower than the highest weren't climbed. No path was tried on which the atom stays behind in place of one of the sheet's, so a lower route may exist.", "lab_check": "The barriers are unchecked, as we found no measured one for a metal's passage through a known opening. Against related measurements, mostly on supported sheets or bulk crystals, r²SCAN+rVV10 missed two of our marks. Taking a top under the free atom's energy plus 0.3 eV as passable, it gave 4 of 5 reported outcomes (3 of them inferred with DFT's help), but not the only one that was blocked, Au at bilayer silica. For K on graphene it gave a binding 46% (0.46 eV) stronger, and a height just over 7% lower, than those on graphite, against marks of 25% and 7%. It met our marks on 6 bond lengths in graphene's holes (1.2% off on average; 4 are EXAFS fits of N-doped carbon powders) and on adatoms' sites and magnetism (5 of 6 right, but not Co's site).", "known_errors": "The search can miss a lower path or minimum. A second one, with other random starts and twice the effort, moved 5 of 58 random cases' barriers by over 0.1 eV: one down by 0.4 eV (53%), and four up by 8 to 14%. Another learned potential led DFT to a barrier over 0.1 eV lower in 2 of 27 (by 4 to 5%), and to such a deeper minimum in 1 of 28 (by 7% of its binding). Cells about twice as large moved 10 barriers by 0.05 eV on average (1.5% of their mean, but 45% of the smallest), and their binding energies by up to 7%, though the cases that depend most on the k-mesh weren't among them. In 4 cases VASP, on the same structures, differed by up to 0.02 eV in the barrier (at most 8%) and up to 0.13 eV in the binding energy (29% of that one).", "definitions": "A minimum counts if the guest has pulled none of the sheet's atoms from its place and lies within 3.4 Å of the defect's axis, or else only where no other was found. A landing is the lowest such one that an atom dropped from that side relaxed into, which can lie within the sheet, or at which the proposed paths stopped at over 2.1 Å from the middle on that side, if the way from there has the same top. A barrier is the path's top over that landing, so it leaves out the energy to get away again afterwards. The binding energy is the free atom's and the empty sheet's, less that of the deepest minimum that counts, which needn't lie on the path. A height is over the sheet's middle plane, as that lies about the atom. The solid metal is hcp Ti.", "empty_sheet": {"cell": "Mo40S80", "unstrained_lattice_constant_A": 3.172, "faces_are_alike": true, "widest_straight_channel_radius_to_the_nuclei_A": 2.07, "cell_moment_muB": {"r²SCAN+rVV10": 0.0, "HSE06+rVV10": 0.0, "rev-vdW-DF2": 0.0, "RPBE": 0.0}, "highest_filled_and_lowest_empty_level_from_the_upper_vacuum_eV": {"r²SCAN+rVV10": [-5.43, -5.31], "HSE06+rVV10": [-5.77, -5.17]}, "about": "The cell holds two opposed boundaries, 10.5 Å apart, and its sides were relaxed before the guest came. The second has the other element's like bonds, and the levels can be its."}, "free_atom_moment_muB": {"r²SCAN+rVV10": 4.0, "HSE06+rVV10": 2.0, "rev-vdW-DF2": 3.47, "RPBE": 3.67}, "outcome": "In r²SCAN+rVV10 the cell's moment is 0 μB at the upper landing and 2 at the top, so the barrier assumes that the spin changes freely on the way. In r²SCAN+rVV10 the opening holds the atom 3.3 eV more tightly than the perfect sheet does, so getting away costs more than passing.", "energies": {"barrier_from_above_eV": {"r²SCAN+rVV10": 1.13, "HSE06+rVV10": 1.11, "rev-vdW-DF2": 1.04, "RPBE": 1.17}, "binding_energy_eV": {"r²SCAN+rVV10": 5.78, "HSE06+rVV10": 5.93, "rev-vdW-DF2": 6.01, "RPBE": 5.25}, "top_over_the_free_atom_eV": {"r²SCAN+rVV10": -4.64, "HSE06+rVV10": -4.82, "rev-vdW-DF2": -4.97, "RPBE": -4.08}, "deepest_minimum_over_the_solid_metal_eV": {"r²SCAN+rVV10": -0.9}, "top_over_the_solid_metal_eV": {"r²SCAN+rVV10": 0.23}, "deepest_minimum_over_an_adatom_on_the_perfect_sheet_eV": {"r²SCAN+rVV10": -3.33, "HSE06+rVV10": -3.71, "rev-vdW-DF2": -3.3, "RPBE": -3.17}, "top_over_an_adatom_on_the_perfect_sheet_eV": {"r²SCAN+rVV10": -2.2, "HSE06+rVV10": -2.6, "rev-vdW-DF2": -2.26, "RPBE": -2.0}}, "agreement": {"barrier_from_above": "The 4 functionals span 0.13 eV (12% of r²SCAN+rVV10's value), and agree on the sign.", "binding_energy": "The 4 functionals span 0.76 eV (13% of r²SCAN+rVV10's value), and agree on the sign.", "top_over_the_free_atom": "The 4 functionals span 0.89 eV (19% of r²SCAN+rVV10's value), and agree on the sign."}, "rates": {"about": "log₁₀ of the passages a second of an atom at the upper landing, by Arrhenius's law with an assumed, and not calculated, attempt frequency of 10¹³ per second. It leaves out getting away on the far side, and the atom's leaving by easier ways.", "at_100_C": {"r²SCAN+rVV10": -2.3, "HSE06+rVV10": -2.0, "rev-vdW-DF2": -1.0, "RPBE": -2.8, "spread_in_decades": 1.8}, "at_400_C": {"r²SCAN+rVV10": 4.5, "HSE06+rVV10": 4.7, "rev-vdW-DF2": 5.2, "RPBE": 4.2, "spread_in_decades": 1.0}}, "landing_from_above": {"height_A": 1.74, "nearest_neighbours_A": {"S": [2.3, 2.46, 2.46], "Mo": [2.58, 2.58, 3.11, 3.11]}, "guest_hirshfeld_moment_muB": 0.77, "guest_bader_charge_e": 1.36, "largest_move_of_a_sheet_atom_A": 0.22, "cell_moment_muB": {"r²SCAN+rVV10": 0.0, "HSE06+rVV10": 0.0, "rev-vdW-DF2": 0.0, "RPBE": 0.0}, "highest_filled_and_lowest_empty_level_from_the_upper_vacuum_eV": {"r²SCAN+rVV10": [-5.34, -5.06], "HSE06+rVV10": [-5.67, -4.92]}}, "top_of_the_path": {"height_A": 0.64, "nearest_neighbours_A": {"S": [2.35, 2.48, 2.48, 2.61], "Mo": [2.52, 2.52, 2.6, 2.6]}, "guest_hirshfeld_moment_muB": 0.46, "guest_bader_charge_e": 1.37, "largest_move_of_a_sheet_atom_A": 0.34, "cell_moment_muB": {"r²SCAN+rVV10": 2.0, "HSE06+rVV10": 2.0, "rev-vdW-DF2": 2.0, "RPBE": 2.0}, "highest_filled_and_lowest_empty_level_from_the_upper_vacuum_eV": {"r²SCAN+rVV10": [-5.42, -5.25], "HSE06+rVV10": [-5.73, -5.11]}, "energy_of_bending_the_sheet_alone_eV": 1.84}, "path": {"about": "From above to below, in r²SCAN+rVV10, without the finer mesh. Energies count from the landing from above, and the images' include the smearing's entropy.", "steps": [{"minimum_eV": 0.0, "height_A": 1.74, "nearest_neighbours_A": {"S": [2.3, 2.46, 2.46], "Mo": [2.58, 2.58, 3.11, 3.11]}}, {"hop": "climbed", "top_eV": 1.17, "images_height_A": [1.74, 1.31, 0.64, 0.14, 0.0], "images_eV": [0.0, 0.57, 1.17, 0.59, 0.36], "images_cell_moment_muB": [0.0, 0.0, 2.0, 0.0, 2.0]}, {"minimum_eV": 0.36, "height_A": 0.0, "nearest_neighbours_A": {"S": [2.47, 2.47, 2.61, 2.61, 2.61, 2.61], "Mo": [2.51, 2.51, 2.59, 2.59]}}, {"hop": "a copy of another by symmetry", "top_eV": 1.17, "images_height_A": [-0.0, -0.14, -0.64, -1.31, -1.74], "images_eV": [0.36, 0.59, 1.17, 0.57, 0.0], "images_cell_moment_muB": [2.0, 0.0, 2.0, 0.0, 0.0]}, {"minimum_eV": 0.0, "height_A": -1.74, "nearest_neighbours_A": {"S": [2.3, 2.46, 2.46], "Mo": [2.58, 2.58, 3.11, 3.11]}}], "crosses_this_far_from_the_axis_A": 0.0}, "structures": {"about": "Cartesian positions in Å, from r²SCAN+rVV10, of the guest and of 24 of the sheet's atoms about its way.", "cell": [[16.932, 0.0, 0.0], [0.0, 20.971, 0.0], [0.0, 0.0, 17.0]], "empty": ["Mo 1.95 1.17 0.00", "S 0.56 2.29 1.57", "S 0.56 2.29 -1.57", "S -2.35 -3.32 1.53", "S -2.35 -3.32 -1.53", "S -4.81 -1.44 -1.61", "Mo -1.20 -1.83 0.00", "S -4.81 1.44 -1.61", "Mo -1.20 1.83 0.00", "S -2.35 3.32 1.53", "S -2.35 3.32 -1.53", "Mo -3.78 0.00 0.00", "S -1.87 0.00 1.51", "S -1.87 0.00 -1.51", "Mo 1.17 4.10 0.00", "S 3.65 1.44 1.61", "S 3.65 1.44 -1.61", "Mo 1.17 -4.10 0.00", "Mo 1.95 -1.17 0.00", "S 0.56 -2.29 1.58", "S 0.56 -2.29 -1.57", "S 3.65 -1.44 1.61", "S 3.65 -1.44 -1.61", "Mo 4.69 0.00 0.00"], "landing_from_above": ["Ti 0.46 0.00 1.82", "Mo 1.83 1.25 0.03", "S 0.52 2.46 1.72", "S 0.51 2.39 -1.54", "S -2.40 -3.43 1.60", "S -2.36 -3.36 -1.51", "S -4.77 -1.43 -1.58", "Mo -1.20 -1.98 0.09", "S -4.77 1.43 -1.58", "Mo -1.20 1.98 0.09", "S -2.40 3.43 1.60", "S -2.36 3.36 -1.51", "Mo -3.75 0.00 0.05", "S -1.84 0.00 1.62", "S -1.75 0.00 -1.34", "Mo 1.18 4.15 0.03", "S 3.60 1.47 1.61", "S 3.58 1.43 -1.58", "Mo 1.18 -4.15 0.03", "Mo 1.83 -1.25 0.03", "S 0.52 -2.46 1.72", "S 0.51 -2.39 -1.54", "S 3.60 -1.47 1.61", "S 3.58 -1.43 -1.58", "Mo 4.62 0.00 0.03"], "top_of_the_path": ["Ti 0.05 0.00 0.73", "Mo 2.10 1.23 -0.05", "S 0.56 2.25 1.63", "S 0.49 2.34 -1.47", "S -2.47 -3.50 1.66", "S -2.42 -3.44 -1.54", "S -4.76 -1.45 -1.60", "Mo -1.40 -2.08 0.12", "S -4.76 1.45 -1.60", "Mo -1.40 2.08 0.12", "S -2.47 3.50 1.66", "S -2.42 3.44 -1.54", "Mo -3.81 0.00 0.07", "S -2.07 0.00 1.75", "S -1.71 0.00 -1.21", "Mo 1.17 4.11 0.04", "S 3.77 1.46 1.56", "S 3.74 1.46 -1.71", "Mo 1.17 -4.11 0.04", "Mo 2.10 -1.23 -0.05", "S 0.56 -2.25 1.63", "S 0.49 -2.34 -1.47", "S 3.77 -1.46 1.56", "S 3.74 -1.46 -1.71", "Mo 4.77 0.00 -0.07"]}, "run_times": ["relaxation with r²SCAN+rVV10 in our DFT code (3 atoms): 6 s on 8 vCPUs (AMD EPYC).", "starting structures, relaxed by the learned potential PET-MAD-S 1.6 (120 atoms): 82 s on 4 vCPUs (AMD EPYC).", "relaxation with r²SCAN+rVV10 in our DFT code (120 atoms): 46 s on 16 vCPUs (AMD EPYC).", "r²SCAN+rVV10 relaxations in our DFT code, with searches for lower electronic states, 6 runs (120 to 121 atoms): 256 to 1,696 s each on 16 vCPUs (AMD EPYC).", "a search for resting places and paths, by the learned potential PET-MAD-S 1.6 (121 atoms): 752 s on 8 vCPUs (Intel Xeon).", "r²SCAN+rVV10 climbing elastic band in our DFT code, with a search for lower electronic states at its top (121 atoms): 4,142 s on 16 vCPUs (AMD EPYC).", "single points in our DFT code, with searches for lower electronic states, by r²SCAN+rVV10, rev-vdW-DF2, RPBE, 4 runs (1 to 121 atoms): 459 to 7,512 s each on 16 vCPUs (AMD EPYC, Intel Xeon).", "HSE06+rVV10 single point in our DFT code, started from r²SCAN+rVV10's, with searches for lower electronic states, 3 runs (120 to 121 atoms): 64 to 145 s each on one H200.", "single points in our DFT code, with searches for lower electronic states, by r²SCAN+rVV10 (120 atoms): 813 s on 16 vCPUs (AMD EPYC).", "HSE06+rVV10 single point in our DFT code, started from r²SCAN+rVV10's, with searches for lower electronic states (1 atoms): 15 s on one H100.", "r²SCAN+rVV10 single points of the free atom in our DFT code, from 2 starts of its spin, with searches for lower electronic states (1 atoms): 104 s on 8 vCPUs (AMD EPYC).", "rev-vdW-DF2 single points of the free atom in our DFT code, from 2 starts of its spin, with searches for lower electronic states (1 atoms): 72 s on 8 vCPUs (AMD EPYC).", "RPBE single points of the free atom in our DFT code, from 2 starts of its spin, with searches for lower electronic states (1 atoms): 42 s on 8 vCPUs (AMD EPYC).", "HSE06+rVV10 single points of the free atom in our DFT code, from 2 starts of its spin, with searches for lower electronic states (1 atoms): 213 s on 8 vCPUs (AMD EPYC).", "r²SCAN+rVV10 relaxation of the solid metal in our DFT code (2 atoms): 10 s on 8 vCPUs (AMD EPYC)."]}